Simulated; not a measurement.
{"formula": "Ga4AsP3", "space_group": "P-43m", "property": "relaxed structure and formation energy", "method": {"name": "r²SCAN", "program": "dft", "known_error": "On compounds other than oxides and halides in our tests, it missed measured formation enthalpies by 0.06 eV per atom and volumes by 1.6% on average. Its competing phases and elements may have used one too. Put on one zero, their energies agreed within 0.13 meV per atom in nine of ten, but about one magnetic run in fifty ended in another state."}, "notes": ["A learned potential took the relaxation's first steps, and DFT finished it. No distortion of lower symmetry was looked for, except any that an order of spins or orbitals brings, so the crystal may be unstable against one.", "The hull is built from a list of measured and predicted phases of these elements, in the same method. Most of those were relaxed by a learned potential and then loosely by DFT, which in a few left the potential's cell as it was.", "Our list of phases has no other structure of this formula, so none was compared.", "The gap in r²SCAN is typically 20 to 30% too narrow, by our tests."], "structure": {"cell": {"a": 5.505}, "sites": [["Ga", "4e", 0.2542, 0.2542, 0.2542], ["As", "1a", 0, 0, 0], ["P", "3c", 0, 0.5, 0.5]], "relaxed_in": "r²SCAN", "before_relaxation": {"source": "an ordered model of a disordered alloy, made by putting other elements into a structure from the Materials Project or the Crystallography Open Database and relaxing it with the learned potential PET-OMat", "space_group": "P-43m", "cell": {"a": 5.566}, "sites": [["Ga", "4e", 0.2547, 0.2547, 0.2547], ["As", "1a", 0, 0, 0], ["P", "3c", 0, 0.5, 0.5]]}}, "values": {"formation_energy_eV_per_atom": -0.502, "energy_above_hull_meV_per_atom": 6, "cohesive_energy_eV_per_atom": 3.55, "band_gap_eV": 1.57, "gap_is_direct": true, "least_direct_gap_eV": 1.57, "density_g_per_cm3": 4.45, "volume_Å3_per_atom": 20.85, "magnetic_order": "none", "dimensions_of_bonding": 3, "is_polar": false, "nearest_neighbours_Å": {"Ga–P": 2.37, "Ga–As": 2.42}, "neighbours": {"Ga": "3 P at 2.37 Å and 1 As at 2.42 Å [GaP₃As tetrahedron]", "As": "4 Ga at 2.42 Å", "P": "4 Ga at 2.37 Å"}, "shortest_distances_of_other_pairs_Å": {"Ga–Ga": 3.83}, "lowest_mixture_of_other_formulas": [{"formula": "GaP", "space_group": "F-43m", "share_of_atoms": 0.75, "formation_energy_eV_per_atom": -0.526, "structure_is_from": "the Materials Project"}, {"formula": "GaAs", "space_group": "F-43m", "share_of_atoms": 0.25, "formation_energy_eV_per_atom": -0.454, "structure_is_from": "the Materials Project"}], "energy_above_that_mixture_meV_per_atom": 6}, "measured": ["Measured on GaP0.75As0.25 (alloy, F-43m): band gap 2.12 eV (300 K, indirect, single-crystal epitaxial film, optical measurement)."], "notes_on_the_results": {"notes": ["Through its 1 As and 3 P, Ga shares corners with 12 Ga (Ga–P/As–Ga 108 to 110°).", "The formation energy is relative to α-Ga, black As (not its usual form) and black P (measured enthalpies usually start from red P or else from white P, which lies higher).", "No moments survive from a start with parallel spins.", "The band gap is direct, at Γ."]}, "run_times": {"relaxation_and_ground_state": ["The learned potential PET-MAD, first guess at the structure, which DFT may not use (8 atoms): 12 s on 4 vCPUs (AMD EPYC).", "r²SCAN single point, 2 runs (8 atoms): 8 s (256 k-points) and 10 s (54 k-points, spin-polarised) on 4 vCPUs (AMD EPYC).", "r²SCAN relaxation (8 atoms, 54 k-points, 3 steps): 8 s on 4 vCPUs (AMD EPYC).", "r²SCAN single point with band energies, 2 runs (8 atoms, 54 k-points): 7 s (bands at 8 k-points) and 10 s (bands at 36 k-points) on 4 vCPUs (AMD EPYC).", "Together these used 3.7 vCPU-minutes."]}}